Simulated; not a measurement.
{"formula": "ScRuGe2", "space_group": "Pbam", "property": "relaxed structure and formation energy", "method": {"name": "r²SCAN", "program": "dft", "known_error": "On alloys and other crystals with few anions or none in our tests, it missed measured formation enthalpies by 0.05 eV per atom and volumes by 1.5% on average. Its competing phases and elements may have used any of our builds. Put on one zero, their energies agreed within 0.13 meV per atom in nine of ten, but about one magnetic run in fifty ended in another state."}, "notes": ["A learned potential took the relaxation's first steps, and DFT finished it. No distortion of lower symmetry was looked for, except any that an order of spins or orbitals brings, so the crystal may be unstable against one.", "The hull is built from a list of measured and predicted phases of these elements, in the same method. Most of those were relaxed by a learned potential and then loosely by DFT, which in a few left the potential's cell as it was.", "In our tests the cohesive energies of 22 transition metals missed by 0.4 eV per atom on average, and a compound carries its elements' errors in proportion.", "The states at the Fermi level are averaged over about 0.1 eV.", "A label such as Sc1 counts that element's sites, in the structure's order.", "The formation energy is relative to hcp Sc (ferromagnetic in r²SCAN, unlike the real metal; the moments lower that metal by about 40 meV per Sc atom), hcp Ru and diamond Ge.", "Our list of phases has no other structure of this formula, so none was compared."], "structure": {"cell": {"a": 9.319, "b": 10.372, "c": 8.102}, "sites": [["Sc", "4g", 0.1642, 0.1782, 0], ["Sc", "8i", 0.1779, 0.4496, 0.2443], ["Ru", "4e", 0, 0, 0.2466], ["Ru", "8i", 0.0862, 0.7368, 0.25], ["Ge", "4g", 0.0355, 0.6157, 0], ["Ge", "4g", 0.1328, 0.8963, 0], ["Ge", "4h", 0.0296, 0.6173, 0.5], ["Ge", "4h", 0.1264, 0.8998, 0.5], ["Ge", "8i", 0.1621, 0.1792, 0.3449]], "relaxed_in": "r²SCAN", "before_relaxation": {"source": "a calculated one from the Materials Project", "space_group": "Pbam", "cell": {"a": 9.372, "b": 10.432, "c": 8.177}, "sites": [["Sc", "4g", 0.1645, 0.1784, 0], ["Sc", "8i", 0.1757, 0.4501, 0.2409], ["Ru", "4e", 0, 0, 0.2463], ["Ru", "8i", 0.0889, 0.7382, 0.2492], ["Ge", "4g", 0.0367, 0.6175, 0], ["Ge", "4g", 0.1327, 0.8983, 0], ["Ge", "4h", 0.0373, 0.6171, 0.5], ["Ge", "4h", 0.1303, 0.9045, 0.5], ["Ge", "8i", 0.1608, 0.1802, 0.3449]]}}, "values": {"formation_energy_eV_per_atom": -0.688, "energy_above_hull_meV_per_atom": 0, "cohesive_energy_eV_per_atom": 5.21, "band_gap_eV": 0.0, "states_at_fermi_level_per_eV_per_atom": 0.43, "unenhanced_sommerfeld_coefficient_mJ_per_K2_per_mol_of_atoms": 1.02, "density_g_per_cm3": 7.41, "volume_Å3_per_atom": 16.32, "magnetic_order": "none", "dimensions_of_bonding": 3, "is_polar": false, "nearest_neighbours_Å": {"Ru–Ge": 2.43, "Ge–Ge": 2.49, "Sc–Ge": 2.71}, "neighbours": {"Sc1": "7 Ge at 2.79 to 2.95 Å, 6 Ru (2 at 3.12, 2 at 3.14 and 2 at 3.21 Å) and 4 Sc (2 at 3.42 and 2 at 3.44 Å)", "Sc2": "8 Ge at 2.71 to 3.04 Å, 4 Ru at 3.05 to 3.13 Å and 3 Sc (1 at 3.42, 1 at 3.44 and 1 at 3.48 Å)", "Ru1": "6 Ge (2 at 2.52, 2 at 2.58 and 2 at 2.59 Å), 2 Ru at 2.85 Å and 4 Sc (2 at 3.05 and 2 at 3.12 Å) [distorted icosahedron]", "Ru2": "6 Ge at 2.43 to 2.67 Å, 1 Ru at 2.85 Å and 5 Sc at 3.10 to 3.21 Å [distorted icosahedron]", "Ge1": "2 Ru at 2.43 Å, 2 Ge at 2.49 and 3.05 Å and 6 Sc at 2.83 to 2.94 Å", "Ge2": "4 Ru (2 at 2.58 and 2 at 2.65 Å), 5 Sc at 2.71 to 2.95 Å and 1 Ge at 3.05 Å", "Ge3": "2 Ru at 2.43 Å, 4 Ge (1 at 2.50, 2 at 3.04 and 1 at 3.07 Å) and 4 Sc (2 at 2.92 and 2 at 3.04 Å)", "Ge4": "4 Ru (2 at 2.59 and 2 at 2.67 Å), 2 Sc at 2.81 Å and 6 Ge at 3.07 to 3.18 Å", "Ge5": "3 Ge (1 at 2.51, 1 at 3.04 and 1 at 3.08 Å), 3 Ru (1 at 2.52, 1 at 2.54 and 1 at 2.59 Å) and 3 Sc (1 at 2.79, 1 at 2.92 and 1 at 2.93 Å)"}, "lowest_mixture_of_other_formulas": [{"formula": "Ru2Ge3", "space_group": "Pbcn", "share_of_atoms": 0.417, "formation_energy_eV_per_atom": -0.326, "structure_is_from": "the Materials Project"}, {"formula": "ScGe", "space_group": "Cmcm", "share_of_atoms": 0.333, "formation_energy_eV_per_atom": -0.895, "structure_is_from": "the Materials Project"}, {"formula": "ScRuGe", "space_group": "P-62m", "share_of_atoms": 0.25, "formation_energy_eV_per_atom": -0.849, "structure_is_from": "the Materials Project"}], "energy_above_that_mixture_meV_per_atom": -42}, "notes_on_the_results": {"notes": ["The relaxed crystal is itself among the listed phases, one from the Materials Project, and the Materials Project or the COD lists a sample in its space group.", "No lower state came from starting with parallel or opposed spins."]}, "run_times": {"relaxation_and_ground_state": ["The learned potential PET-MAD, first guess at the structure, which DFT may not use (48 atoms): 16 s on 4 vCPUs (Intel Xeon).", "r²SCAN single point, 7 runs (48 atoms): from 76 s (54 k-points, light settings) to 4.7 min (54 k-points, spin-polarised, light settings) on 4 vCPUs, summing to 18 min.", "r²SCAN single point, 5 runs (spin-polarised, light settings): from 4 s (48 atoms, 54 k-points) to 6 s (96 atoms, 24 k-points) on one H100 GPU, summing to 23 s.", "r²SCAN single point, 3 runs (48 atoms, light settings): from 24 s (48 k-points) to 2.1 min (54 k-points, spin-polarised) on 16 vCPUs (AMD EPYC), summing to 4.5 min.", "r²SCAN relaxation (48 atoms, 54 k-points, 5 steps): 52 s on 16 vCPUs (AMD EPYC).", "r²SCAN single point with band energies (48 atoms, 72 k-points, bands at 63 k-points): 4 s on one H100 GPU.", "Together these used 2.6 vCPU-hours and 27 s of an H100."]}}